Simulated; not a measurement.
{"formula": "CaSn(OH)2Br2", "space_group": "P3m1", "property": "refractive index and optical absorption", "method": {"name": "r²SCAN by independent particles, moved to HSE06's gap, without excitons, local fields, phonons or spin–orbit coupling", "program": "our DFT code", "known_error": "In our tests on 54 crystals with direct gaps over 1.2 eV, it missed the refractive index measured below the gap by 3% on average, while Abbe numbers were about a quarter too high, and absorption near the edge was often only half the measured."}, "notes": ["The onsets share the error of HSE06's gap. In our tests on 31 oxides and halides of Zn, Cd, Ga, In, Ge, Sn or Sb, HSE06's gap was nearly always narrower than the measured one, by 0.55 eV on average.", "Coordinates of k are in the reciprocal axes of the conventional cell.", "The remaining notes are on the crystal's structure and ground state.", "The gap in r²SCAN is typically 20 to 30% too narrow, by our tests."], "caution": "Some of these results are doubtful; see the notes after them.", "values": {"refractive_index_at_long_wavelengths": 2.04, "electronic_permittivity": 4.14, "refractive_index_at_589_nm": 2.12, "refractive_index_at_589_nm_by_polarisation": {"across c": 2.09, "along c": 2.18}, "birefringence_at_long_wavelengths": 0.072, "birefringence_at_589_nm": 0.082, "abbe_number": 16, "onset_of_direct_absorption_at_1_per_μm_eV": 4.2, "onset_above_band_gap_eV": 0.98, "onset_of_direct_absorption_at_10_per_μm_eV": 4.21, "direct_absorption_at_589_nm_per_μm": 0, "efficiency_of_an_ideal_solar_cell_0.5_μm_thick_by_direct_absorption_percent": 0.0}, "structure": {"cell": {"a": 4.006, "c": 10.525}, "sites": [["Ca", "1a", 0, 0, 0], ["Sn", "1b", "1/3", "2/3", 0.4999], ["O", "1c", "2/3", "1/3", 0.0544], ["O", "1c", "2/3", "1/3", 0.5682], ["H", "1c", "2/3", "1/3", 0.1464], ["H", "1c", "2/3", "1/3", 0.6605], ["Br", "1a", 0, 0, 0.2985], ["Br", "1b", "1/3", "2/3", 0.8128]], "relaxed_in": "r²SCAN", "starting_structure": "a calculated one from the Open Quantum Materials Database"}, "ground_state": {"method": "r²SCAN", "program": "our DFT code", "energy_above_hull_meV_per_atom": 68, "magnetic_order": "none"}, "repeats": [{"of": "an absorption spectrum", "report": ["Optical spectrum by independent particles, in VASP with r²SCAN, on the structure that r²SCAN relaxed in our DFT code, without excitons, local fields, phonons or spin–orbit coupling. It takes from our DFT code what the highest bands add to ε₁. VASP's own direct gap at our DFT code's k-point is 3.63 eV, against 3.61 in our DFT code. VASP's spectrum is moved to the first run's gaps in HSE06, which weren't repeated here.", "It gives: Kane energy of the transition across the least direct gap, 1.50 eV; photon energy at which absorption reaches 1 per μm, 4.20 eV; height of the onset of absorption above the band gap, 0.98 eV; absorption coefficient at 589 nm, 0.00 per μm; spread of the onset of absorption between polarisations, 0.00 eV; refractive index at 589 nm, 2.12; birefringence at 589 nm, 0.080; electronic permittivity by independent particles, 4.15; Abbe number, 16.0; long-wave birefringence by independent particles, 0.070; limiting solar efficiency of a film 500 nm thick, 0.0%."]}], "notes_on_the_results": {"notes": ["Every transition is moved up by 0.58 eV, which makes the least direct gap 4.20 eV, as in HSE06. The band gap in HSE06 is 3.22 eV, and without phonons nothing is absorbed between the two.", "The transition across r²SCAN's least direct gap, at a point near k = (0.33, 0, 0.25), is allowed: its Kane energy 2|p|²/m is 1.51 eV, as a mean over polarisations (1.6 across c and 1.4 along c).", "Up to 11 eV, the mean ε₂, smoothed by 0.1 eV, has 5 peaks, of which the lowest in energy and the most prominent are 8.3 at 4.4 eV, 6.8 at 5.4 eV, 4.4 at 6.8 eV and 4.2 at 9.6 eV.", "Spin–orbit coupling, which is left out, narrows the least direct gap by 0.18 eV, and may move the onsets by as much."]}, "run_times": {"this_property": ["Our DFT code, HSE06 single point with band energies (8 atoms, 72 k-points, bands at 1 k-point): 16 s on 16 vCPUs (Intel Xeon).", "Our DFT code, r²SCAN single point with independent-particle optics (8 atoms, 144 k-points, 61 bands, k·p interpolation between the k-points): 38 s on 4 vCPUs (Intel Xeon).", "Our DFT code, r²SCAN single point with independent-particle optics (8 atoms, 144 k-points, 1 k-point for the optics, 22 empty bands): 18 s on 4 vCPUs (Intel Xeon).", "Together these used 8.0 vCPU-minutes."]}}